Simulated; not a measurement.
{"formula": "Sc2Ni6B", "space_group": "Fm-3m", "property": "magnetic moments under pressure", "method": {"name": "r²SCAN, from cells of slightly less and more volume with the shape and atoms relaxed, at 0 K", "program": "dft", "known_error": "In our tests of r²SCAN on three strongly magnetic metals, the net moment's fall with pressure was within 12% of the measured one in two of them, but three times too small in YFe₂, and in 29 crystals whose d ln m/d ln V was 1 or more, another meta-GGA found no magnetic order in half, and typically differed by a factor of two in the rest."}, "caution": "The crystal's structure or ground state is in some doubt; see the notes after the results.", "values": {"log_moment_slope_with_log_volume": 2.06, "hydrostatic_bulk_modulus_GPa": 176}, "structure": {"cell": {"a": 7.511}, "sites": [["Sc", "8c", 0.25, 0.25, 0.25], ["Ni", "24e", 0.2613, 0, 0], ["B", "4a", 0, 0, 0]], "relaxed_in": "r²SCAN", "starting_structure": "a calculated one from the Open Quantum Materials Database"}, "ground_state": {"method": "r²SCAN", "program": "dft", "energy_above_hull_meV_per_atom": 0, "magnetic_order": "ferromagnetic", "kind_of_order_is_decided_in_this_method": false}, "notes_on_the_results": {"notes": ["With 2% less and more volume (steps of 0.02 in ln V), and the shape and atoms relaxed, in the same magnetic order, the pressure changes by +3.67 and −3.36 GPa, which is a bulk modulus of 176 GPa.", "The integral of the spin density's size, which is 0.12 μB per atom, changes by −4.06% when squeezed and by +4.17% when stretched, so d ln m/d ln V is 2.06. The net moment changes by −0.018 and +0.017 μB per formula unit.", "The remaining notes are on the crystal's structure and ground state.", "The magnetic order is undecided, since the lowest states are too close to rank with confidence. DFT often gives a metal weak moments that the real one lacks, so this one's may not be real."]}, "run_times": {"this_property": ["r²SCAN relaxation in a fixed cell, 3 runs (9 atoms, 1,024 k-points, spin-polarised): from 9 s (1 step) to 12 s (3 steps) on 16 vCPUs (AMD EPYC), summing to 33 s."]}}